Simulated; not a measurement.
{"formula": "LiGeSbF6", "space_group": "P3", "property": "one free layer's structure and bands, and the energy to peel it off the crystal", "method": {"name": "r²SCAN+rVV10", "program": "dft", "known_error": "In our tests its exfoliation energies lay within the wide scatter of measurements for three crystals and 35% under the one measurement for a fourth, the gaps of 11 monolayers were on average a fifth narrower than tunnelling spectra give on a substrate (which itself narrows them), and the ionisation energies of three dichalcogenides were within 0.15 eV of the usual values on a substrate, so that with the narrow gaps their affinities came out 0.4 to 0.6 eV too large, while wide-gap BN's ionisation energy was 1.5 eV too small."}, "notes": ["A layer's two faces differ, and the crystal's layers all point one way, so the free layer's energy includes that of the field across it, which the crystal lacks.", "Here k is in the reciprocal vectors of the layer's cell.", "The layer is polar, so its ionisation energies and affinities are for its lower face and then its upper one, by the heights in its structure.", "The layer's values leave out spin–orbit coupling, which can narrow a gap by several tenths of an eV, and move its edges, where they have Sb states.", "The layer was relaxed with about 14 Å of vacuum between its images, keeping its symmetry, and wasn't tested for distortions or unstable vibrations. Its cell is converged to about 0.3% by its stress, with any steps made between relaxations in fixed cells.", "The space group and the ground state are the bulk crystal's, as are the sizes of the errors in the later notes, though their warnings about the method hold for the layer too.", "The remaining notes are on the crystal's structure and ground state.", "The gap of a halide in r²SCAN+rVV10 is typically 25 to 35% too narrow, by our tests.", "With spin–orbit coupling a gap in r²SCAN+rVV10 is usually too narrow, so it needn't be nearer the real one than the gap without."], "caution": "Some of these results are doubtful; see the notes after them.", "structure": {"free_layer": {"layer_group_in_its_standard_setting": "p3", "cell": {"a": 5.62, "b": 5.62, "gamma": 120.0}, "columns": ["element", "x", "y", "height_Å"], "atoms": [["Li", 0.0, 0.0, 0.728], ["Ge", 0.6667, 0.3333, -1.617], ["Sb", 0.3333, 0.6667, 0.506], ["F", 0.3563, 0.1483, -0.564], ["F", 0.792, 0.6437, -0.564], ["F", 0.8517, 0.208, -0.564], ["F", 0.1436, 0.797, 1.617], ["F", 0.2031, 0.3467, 1.617], ["F", 0.6533, 0.8563, 1.617]], "relaxed_in": "r²SCAN+rVV10"}, "bulk_crystal": {"cell": {"a": 5.598, "c": 4.537}, "sites": [["Li", "1a", 0, 0, 0], ["Ge", "1b", "1/3", "2/3", 0.4847], ["Sb", "1c", "2/3", "1/3", 0.0482], ["F", "3d", 0.1313, 0.3593, 0.233], ["F", "3d", 0.3536, 0.2086, 0.7788]], "relaxed_in": "r²SCAN+rVV10", "starting_structure": "a calculated one from the Alexandria database"}}, "values": {"exfoliation_energy_meV_per_Å2": 23.5, "exfoliation_energy_meV_per_atom": 71, "exfoliation_energy_without_relaxing_the_layer_meV_per_Å2": 36.6, "layer_band_gap_eV": 5.37, "layer_gap_is_direct": null, "layer_least_direct_gap_eV": 5.38, "layer_least_direct_gap_at": "M", "layer_ionisation_energy_eV": [6.99, 8.9], "layer_electron_affinity_eV": [1.62, 3.53], "layer_step_in_vacuum_level_eV": 1.91, "layer_magnetic_order": "none", "layer_thickness_between_outermost_nuclei_Å": 3.23, "layer_strain_when_freed_percent": 0.4, "layer_spacing_in_the_crystal_Å": 4.54, "shortest_contact_between_layers_Å": 2.94}, "ground_state": {"method": "r²SCAN+rVV10", "program": "dft", "energy_above_hull_meV_per_atom": 61, "magnetic_order": "none"}, "notes_on_the_results": {"notes": ["The layer's gap comes out indirect, with its valence top at a point near k = (0.22, 0.25) and its conduction bottom at M, but by under 0.1 eV, too little for the method to settle.", "The layer's gap in HSE06 isn't given, since that is set up only for a layer with a gap of its own whose two faces' vacuum levels differ by under 0.5 eV.", "In the DFT code's r²SCAN+rVV10, with no dipole correction, the layer's gap is 5.27 eV with spin–orbit coupling and 5.31 eV without. Without the dipole correction, the field of the layer's images can move both these results, so neither can be set against the 5.37 eV that it has with that correction.", "The gap with spin–orbit coupling isn't given as a value, since its run lacks a dipole correction.", "The shortest contact between the crystal's layers is Ge–F, which may be partly a chemical bond, unlike those in the van der Waals crystals of our tests."]}, "run_times": {"this_property": ["r²SCAN+rVV10 single point, 12 runs (9 atoms): from 11 s to 25 s (both of those: 96 k-points) on 4 vCPUs (Intel Xeon), summing to 3.5 min.", "r²SCAN+rVV10 relaxation in a fixed cell, 3 runs (9 atoms, 16 k-points, cell with vacuum): from 21 s (6 steps) to 30 s (9 steps) on 4 vCPUs (Intel Xeon), summing to 75 s.", "r²SCAN+rVV10 single point with band energies, 3 runs (9 atoms, 16 k-points, cell with vacuum): from 7 s (bands at 39 k-points) to 8 s (bands at 40 k-points) on 16 vCPUs (AMD EPYC), summing to 23 s.", "r²SCAN+rVV10 single point with band energies (9 atoms, 16 k-points, bands at 25 k-points, cell with vacuum): 30 s on 4 vCPUs (Intel Xeon).", "r²SCAN+rVV10+SOC single point with band energies (9 atoms, 12 k-points, bands at 10 k-points, cell with vacuum): 8 s on 16 vCPUs (AMD EPYC).", "Together these used 29 vCPU-minutes."]}}